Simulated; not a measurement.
{"formula": "CrGeOS", "space_group": "P1", "property": "magnetic ground state among collinear orders", "method": {"name": "r²SCAN", "program": "dft", "known_error": "On insulators without a U in our tests, it told rightly whether a magnet has a net moment or is an antiferromagnet in 124 of 135, missed measured ordered moments by 0.4 μB on average, and gave an order to 9 of 22 that really have none. Its competing phases and elements may have used any of our builds. Put on one zero, their energies agreed within 0.13 meV per atom in nine of ten, but about one magnetic run in fifty ended in another state."}, "notes": ["The moments are spins alone, and a site's is that within a sphere whose radius is about 0.4 of its atom's shortest bond."], "caution": "Some of these results are doubtful; see the notes after them.", "structure": {"cell": {"a": 3.201, "b": 4.836, "c": 5.116, "alpha": 108.4, "beta": 90.17, "gamma": 109.07}, "sites": [["Cr", "1a", 0, 0, 0], ["Ge", "1a", 0.8328, 0.6645, 0.373], ["O", "1a", 0.6264, 0.2548, 0.1699], ["S", "1a", 0.31, 0.6146, 0.7209]], "relaxed_in": "r²SCAN", "starting_structure": "a calculated one from the Alexandria database"}, "values": {"magnetic_order": "antiferromagnetic", "kind_of_order_is_decided_in_this_method": true, "net_moment_μB_per_formula_unit": 0.0, "site_moments_μB": {"Cr": [2.9, -2.9]}, "list_of_orders": [{"order": "the ground state's order (spins opposed in all of the Cr–Cr pairs at 3.20 Å, none at 5.12 Å, all at 6.61 Å and none at 6.64 Å)", "energy_meV_per_magnetic_atom": -54}, {"order": "spins opposed in all of the Cr–Cr pairs at 3.20 Å, none at 5.12 Å, none at 6.61 Å and all at 6.64 Å", "energy_meV_per_magnetic_atom": -53}, {"order": "spins opposed in all of the Cr–Cr pairs at 3.20 Å, all at 5.12 Å, all at 6.61 Å and none at 6.64 Å", "energy_meV_per_magnetic_atom": -45}, {"order": "spins opposed in all of the Cr–Cr pairs at 3.20 Å, all at 5.12 Å, none at 6.61 Å and all at 6.64 Å", "energy_meV_per_magnetic_atom": -45}, {"order": "parallel spins", "energy_meV_per_magnetic_atom": 0}]}, "ground_state": {"method": "r²SCAN", "program": "dft", "energy_above_hull_meV_per_atom": 375}, "notes_on_the_results": {"notes": ["By their coarse meshes of k-points, the list's energies can be several meV off.", "The crystal's relaxation moved far from the starting structure.", "The crystal's structure is within 0.1 Å of space group Cm.", "The crystal's relaxation began in space group Cm with 4 atoms in the primitive cell, and didn't keep that symmetry.", "Spins are opposed in all of the Cr–Cr pairs at 3.20 Å. The spins form alternating (100) layers, 3.0 Å apart.", "This is the lowest state found from 29 collinear starts. The list's distances and energies, per Cr, are from rougher runs with fewer k-points, on one structure close to the final one. With the two compared states relaxed and with the full k-points, this state lies 47 meV per Cr below parallel spins. The list leaves out further states. In the list, the state at 0 is a metal.", "Parallel spins end 901 meV per Cr lower from a later start than from their first one, which may come from another structure, other moments or another filling of the orbitals.", "Without a U, the gap in r²SCAN of a compound with moments on an open d shell can be several times too narrow."]}}